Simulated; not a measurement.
{"formula": "V2NiPt9", "space_group": "P4/mmm", "property": "magnetic ground state among collinear orders", "method": {"name": "r²SCAN", "program": "dft", "known_error": "On metals of V to Ni other than oxides and halides in our tests, it told rightly whether a magnet has a net moment or is an antiferromagnet in 82 of 96, made strong magnets' net moments 14% too large on average, and gave moments to 13 of 22 that have no magnetic order. Its competing phases and elements may have used any of our builds. Put on one zero, their energies agreed within 0.13 meV per atom in nine of ten, but about one magnetic run in fifty ended in another state."}, "notes": ["The moments are spins alone, and a site's is that within a sphere whose radius is about 0.4 of its atom's shortest bond.", "A label such as Pt1 counts that element's sites, in the structure's order.", "The values with spin–orbit coupling rest on a further run, with no atom moved and the spins started along c. All the others leave it out.", "Moments that are too large can reverse the polarisation's sign, as they do in iron.", "In our tests r²SCAN made most magnetic metals' net moments too large, a few by over half. A weak moment can be several times too large, and even a large one may not be real."], "caution": "Some of these results are doubtful; see the notes after them.", "structure": {"cell": {"a": 3.878, "c": 11.648}, "sites": [["V", "2g", 0, 0, 0.3259], ["Ni", "1a", 0, 0, 0], ["Pt", "1c", 0.5, 0.5, 0], ["Pt", "2e", 0, 0.5, 0.5], ["Pt", "2h", 0.5, 0.5, 0.3336], ["Pt", "4i", 0, 0.5, 0.1673]], "relaxed_in": "r²SCAN", "starting_structure": "a calculated one from the Alexandria database"}, "values": {"magnetic_order": "ferrimagnetic", "kind_of_order_is_decided_in_this_method": false, "net_moment_μB_per_formula_unit": 1.69, "magnetisation_T": 0.11, "site_moments_μB": {"V": [1.39, -1.44], "Ni": 1.02, "Pt1": 0.21, "Pt2": 0.03, "Pt3": [0.08, 0.01], "Pt4": [0.14, 0.07]}, "spin_polarisation_at_fermi_level_percent": -12, "with_spin_orbit": {"sizes_of_spin_moments_μB": {"V": 1.4, "Ni": 1.0, "Pt": {"from": 0.01, "to": 0.22}}, "net_spin_moment_μB_per_formula_unit": 1.73}, "without_it_on_the_same_k_points": {"sizes_of_spin_moments_μB": {"V": 1.4, "Ni": 1.03, "Pt": {"from": 0.04, "to": 0.25}}, "net_spin_moment_μB_per_formula_unit": 1.98}, "list_of_orders": [{"order": "the ground state's order (spins opposed in half of the Ni–V pairs at 3.79 Å, none of the V–V pairs at 3.88 Å and all at 4.05 Å)", "energy_meV_per_magnetic_atom": -16.6}, {"order": "spins opposed in all of the Ni–V pairs at 3.79 Å, none of the V–V pairs at 3.88 Å and all at 4.05 Å", "energy_meV_per_magnetic_atom": -12.5}, {"order": "spins opposed in none of the Ni–V pairs at 3.79 Å, all of the V–V pairs at 3.88 Å and all at 4.05 Å", "energy_meV_per_magnetic_atom": -9.1}, {"order": "Ni opposed to V (spins opposed in all of the Ni–V pairs at 3.79 Å, none of the V–V pairs at 3.88 Å and none at 4.05 Å)", "energy_meV_per_magnetic_atom": -6.8}, {"order": "parallel spins", "energy_meV_per_magnetic_atom": 0}]}, "ground_state": {"method": "r²SCAN", "program": "dft", "energy_above_hull_meV_per_atom": 0}, "notes_on_the_results": {"notes": ["By their coarse meshes of k-points, the list's energies can be several meV off.", "The polarisation is averaged over about 0.1 eV, and is negative since it favours the minority spin.", "The magnetic order is undecided, since most of the net moment is that of Ni spins, alone or in chains or layers, on which the other spins' couplings largely cancel, and no order was obtained that differs only in that these alternate. The values are for the one that ends lowest. Spins are opposed in half of the Ni–V pairs at 3.80 Å and in none of the Ni–Ni pairs at 3.88 Å.", "This is the lowest state found from 14 collinear starts. The list's distances and energies, per V or Ni atom, are from rougher runs with fewer k-points, on the structure relaxed from parallel spins. With the two compared states relaxed and with the full k-points, this state lies 16.4 meV per V or Ni atom below parallel spins. The list leaves out further states, from −2.8 up."]}}